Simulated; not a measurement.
{"formula": "Cs2Ge2S5", "space_group": "C2/c", "property": "refractive index and optical absorption", "method": {"name": "r²SCAN+rVV10 by independent particles, moved to HSE06's gap, without excitons, local fields, phonons or spin–orbit coupling", "program": "dft", "known_error": "In our tests on 54 crystals with direct gaps over 1.2 eV, it missed the refractive index measured below the gap by 3% on average, while Abbe numbers were about a quarter too high, and absorption near the edge was often only half the measured."}, "notes": ["The onsets share the error of HSE06's gap. In our tests on 150 semiconductors to which it gave 1 to 4 eV, HSE06 missed the measured gap by 0.3 eV on average, and was up to about 1 eV too narrow in ionic ones.", "The remaining notes are on the crystal's structure and ground state.", "The gap in r²SCAN+rVV10 is typically 20 to 30% too narrow, by our tests."], "values": {"refractive_index_at_long_wavelengths": 2.04, "electronic_permittivity": 4.17, "refractive_index_at_589_nm": 2.12, "refractive_index_at_589_nm_by_polarisation": {"at 34° from a": 2.11, "along b": 2.12, "at 52° from c": 2.13}, "birefringence_at_long_wavelengths": 0.018, "birefringence_at_589_nm": 0.022, "abbe_number": 18, "onset_of_direct_absorption_at_1_per_μm_eV": 3.84, "onset_above_band_gap_eV": 0.16, "onset_of_direct_absorption_at_10_per_μm_eV": 3.99, "direct_absorption_at_589_nm_per_μm": 0, "efficiency_of_an_ideal_solar_cell_0.5_μm_thick_by_direct_absorption_percent": 0.2}, "structure": {"cell": {"a": 15.642, "b": 15.832, "c": 9.477, "beta": 107.64}, "sites": [["Cs", "8f", 0.1349, 0.0695, 0.1443], ["Cs", "8f", 0.1524, 0.3635, 0.376], ["Ge", "8f", 0.0648, 0.2044, 0.6227], ["Ge", "8f", 0.1069, 0.3693, 0.9009], ["S", "4e", 0, 0.5488, 0.25], ["S", "4e", 0, 0.8817, 0.25], ["S", "8f", 0.0438, 0.2832, 0.0298], ["S", "8f", 0.1149, 0.1307, 0.4778], ["S", "8f", 0.1721, 0.2858, 0.7687], ["S", "8f", 0.2065, 0.443, 0.0524]], "relaxed_in": "r²SCAN+rVV10", "starting_structure": "a measured one from the Crystallography Open Database"}, "ground_state": {"method": "r²SCAN+rVV10", "program": "dft", "energy_above_hull_meV_per_atom": 0, "magnetic_order": "none"}, "notes_on_the_results": {"notes": ["Every transition is moved up by 0.72 eV, which makes the least direct gap 3.69 eV, as in HSE06. That is also its band gap, to within 0.02 eV.", "The transition across r²SCAN+rVV10's least direct gap, at Γ, is forbidden or nearly so: its Kane energy 2|p|²/m is under 0.01 eV. The first transition at that point whose mean Kane energy is 1 eV or more lies 0.29 eV higher.", "The polarisations' onsets lie close together: their spread, from where one reaches 1 per μm to where all do, is 0.08 eV.", "Up to 11 eV, the mean ε₂, smoothed by 0.1 eV, has 6 peaks, of which the lowest in energy and the most prominent are 2.5 at 4.2 eV, 6.0 at 6.7 eV, 6.9 at 7.3 eV and 9.0 at 8.3 eV."]}, "run_times": {"this_property": ["HSE06 single point with band energies (36 atoms, 9 k-points, bands at 6 k-points): 56 s on 32 vCPUs (AMD EPYC).", "r²SCAN+rVV10 single point with independent-particle optics (36 atoms, 18 k-points, 346 bands, k·p interpolation between the k-points): 76 s on 16 vCPUs (AMD EPYC).", "r²SCAN+rVV10 single point with independent-particle optics (36 atoms, 18 k-points, 1 k-point for the optics, 80 empty bands): 41 s on 16 vCPUs (AMD EPYC).", "Together these used 61 vCPU-minutes."]}}